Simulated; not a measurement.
{"formula": "GaSnMoO6", "space_group": "P4_2nm", "property": "electronic permittivity and Born charges", "method": {"name": "HSE06 perturbation theory, with the ions held, on the structure from r²SCAN+U (U = 2.7 eV on Mo), in its magnetic order", "program": "dft", "known_error": "In our tests of HSE06 on 15 magnetic insulators, beside four in which it gave no value or didn't finish, the electronic permittivity was typically 6% from the measured one, and no crystal's mean error was much over 10%, except in two compounds of Eu, whose values were 20 and 51% too high, but no tested crystal had a moment on a 4d or 5d metal."}, "notes": ["The indices and the reflectance, at normal incidence, hold well below the gap and above the vibrations, and the polarisability is by Clausius and Mossotti's relation. A single permittivity is a mean over directions, and the single index and the reflectance follow from the mean electronic permittivity. The principal indices are listed lowest first, and the birefringence is their spread.", "Tensors have x along a and y in the plane of a and b, and a Born tensor is that of the atom at its site's listed position, with a row for each direction of the field. An element's sites are numbered in the structure's order.", "The structure's stability wasn't tested in HSE06.", "The values leave out spin–orbit coupling.", "The remaining notes are on the crystal's structure and ground state.", "The gap in r²SCAN+U may be too narrow, but a U on Mo or W can also open a gap in a crystal that is really a metal.", "r²SCAN+U can choose the wrong magnetic order, or give one to a crystal that really has none.", "A U can give moments to a compound with one d electron that really has none, as it does the metal SrVO₃, and VO₂, whose ions really pair."], "values": {"electronic_permittivity": 5.05, "refractive_index": 2.25, "principal_refractive_indices": [2.194, 2.194, 2.347], "birefringence": 0.152, "reflectance_below_the_gap": 0.147, "electronic_polarisability_Å3_per_formula_unit": 13.6, "electronic_permittivity_tensor": [[4.81, 0, 0], [0, 4.81, 0], [0, 0, 5.51]], "born_charges_e": [{"site": "Ga", "mean": 3.82, "tensor": [[3.76, -0.31, 0], [-0.31, 3.76, 0], [0, 0, 3.94]]}, {"site": "Sn", "mean": 4.7, "tensor": [[4.59, -0.32, 0], [-0.32, 4.59, 0], [0, 0, 4.92]]}, {"site": "Mo", "mean": 6.89, "tensor": [[6.7, -1.49, 0], [-1.49, 6.7, 0], [0, 0, 7.29]]}, {"site": "O1", "mean": -2.48, "tensor": [[-2.21, -0.78, -0.65], [-0.78, -2.21, -0.65], [-0.77, -0.77, -3.01]]}, {"site": "O2", "mean": -2.43, "tensor": [[-2.11, -0.71, 0.64], [-0.71, -2.11, 0.64], [0.67, 0.67, -3.06]]}, {"site": "O3", "mean": -2.8, "tensor": [[-3.2, -1.85, 0.09], [-1.85, -3.2, 0.09], [0.1, 0.1, -2.01]]}]}, "structure": {"cell": {"a": 4.612, "c": 9.358}, "sites": [["Ga", "2a", 0, 0, 0], ["Sn", "2a", 0, 0, 0.334], ["Mo", "2a", 0, 0, 0.6672], ["O", "4c", 0.1885, 0.1885, 0.8338], ["O", "4c", 0.1989, 0.1989, 0.5057], ["O", "4c", 0.2032, 0.2032, 0.163]], "relaxed_in": "r²SCAN+U (U = 2.7 eV on Mo)", "starting_structure": "a calculated one from the Alexandria database"}, "ground_state": {"method": "r²SCAN+U", "program": "dft", "energy_above_hull_meV_per_atom": 14, "magnetic_order": "antiferromagnetic"}, "run_times": {"this_property": ["HSE06 single point (18 atoms, 32 k-points, spin-polarised): 2.2 min on 16 vCPUs (AMD EPYC).", "HSE06 DFPT permittivity and Born charges with their ground state (18 atoms, 32 k-points, spin-polarised): 8.4 min on 32 vCPUs (AMD EPYC).", "Together these used 5.1 vCPU-hours."]}}